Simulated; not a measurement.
{"formula": "Ag6AuIn", "space_group": "P4/mmm", "property": "electric field gradients and quadrupole couplings", "method": {"name": "r²SCAN", "program": "dft", "known_error": "These runs use's own PAW data, which differ from the ground state's."}, "notes": ["The gradients are for atoms at rest. Vzz is the tensor's principal value of largest size. A coupling is the size of eQVzz/h, for the isotope's tabulated quadrupole moment Q (Stone, IAEA, INDC(NDS)-0833, 2021). A site's number counts its element's sites in the structure's order.", "Spin–orbit coupling is left out, which can move the gradients at and beside Au and In. In our tests it moved some heavy elements' by next to nothing, and Bi's in Bi₂Se₃ by over half."], "caution": "Some of these results are doubtful; see the notes after them.", "values": {"sites": {"Ag1": {"Vzz_1e21_V_per_m2": 1.89, "asymmetry": 0.0}, "Ag2": {"Vzz_1e21_V_per_m2": -2.64, "asymmetry": 0.0}, "Ag3": {"Vzz_1e21_V_per_m2": -0.54, "asymmetry": 0.24}, "Au": {"Vzz_1e21_V_per_m2": 1.67, "asymmetry": 0.0, "Vzz_axis": "along c", "isotope": "197Au", "quadrupole_coupling_size_MHz": 22.0, "highest_NQR_line_MHz": 11.0}, "In": {"Vzz_1e21_V_per_m2": -0.37, "asymmetry": 0.0, "isotope": "115In", "quadrupole_coupling_size_MHz": 6.98, "highest_NQR_line_MHz": 1.16}}}, "structure": {"cell": {"a": 4.153, "c": 8.273}, "sites": [["Ag", "1a", 0, 0, 0], ["Ag", "1b", 0, 0, 0.5], ["Ag", "4i", 0, 0.5, 0.2456], ["Au", "1c", 0.5, 0.5, 0], ["In", "1d", 0.5, 0.5, 0.5]], "relaxed_in": "r²SCAN", "starting_structure": "a calculated one from the Alexandria database"}, "ground_state": {"method": "r²SCAN", "program": "dft", "energy_above_hull_meV_per_atom": 24, "magnetic_order": "none"}, "notes_on_the_results": {"notes": ["By Löwdin's projections in the DFT code, Au's d orbitals hold 9.80 electrons, and dxy + dx²−y² − (dxz + dyz)/2 − dz² is 0.00, with z along the axis of Vzz. These counts move charge from anions to cations, so they compare only between sites with like neighbours, and to about 0.03 electron. A positive imbalance makes Vzz more positive, but uneven p orbitals, which aren't counted, often outweigh it.", "The gradient at Au is less sure than the known error says. Those of linear gold(I) were 11 to 38% too small, and those of square-planar gold(III) up to 1.9 mm/s off, most of all where the measured one is near zero.", "At Ag1, Ag2, Ag3 and In, a coarser mesh of k-points may change the gradient by up to a quarter, or by 0.04 × 10²¹ V/m² where it is small."]}, "run_times": {"this_property": ["r²SCAN single point with electric field gradients (8 atoms, 2,744 k-points): 1.7 min on 4 vCPUs (Intel Xeon).", "r²SCAN single point with electric field gradients on a coarser k-mesh as a check (8 atoms, 1,280 k-points): 46 s on 4 vCPUs (Intel Xeon).", "r²SCAN single point (8 atoms, 576 k-points): 16 s on 4 vCPUs (AMD EPYC).", "Together these used 11 vCPU-minutes."]}}